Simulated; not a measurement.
{"formula": "MgCdTe2", "space_group": "Pmc2_1", "property": "point defect", "of": {"defect": "Cd on Mg's site"}, "method": {"name": "DD-RSH-CAM supercell at one k-point, with the atoms held where r²SCAN+rVV10 left them after a search in PBEsol, and corrected for its size", "program": "VASP 6.6.1, with our DFT code for the band gap and the permittivities, and pydefect 0.10.1 for the correction", "known_error": "This sort of defect wasn't checked systematically, but donors' levels deeper than 0.1 eV were 0.4 eV from measured ones on average, and anion vacancies' 0.2 eV."}, "notes": ["Charges from +2 to −2 were calculated, in a supercell of 48 atoms whose images lie 10.9 Å apart. There, at one mean-value k-point, away from Γ, VASP relaxed 17 defect structures with PBEsol, and then, with r²SCAN+rVV10, the best at each charge that the defect held. A relaxation stops, often at its first step in the second functional, once it is predicted to gain under 4 meV more in the first or 8 meV in the second, and that gain is counted. One that runs out of steps may have up to 50 meV left. The size correction (after Kumagai and Oba) uses a static permittivity of 8.3 to 8.8 by axis.", "VASP then ran DD-RSH-CAM on four of the defect's structures and on the perfect cell, with the atoms held. Those are the states that were stable in r²SCAN or might become so, and the hybrid hasn't tested any other charge. The valence-band top is the perfect cell's highest level, moved by r²SCAN's step from its k-point to the true top, and the gap of 3.0 eV is DD-RSH-CAM's by our DFT code. These values leave out spin–orbit coupling, which narrows the ground state's gap by 0.25 eV. DD-RSH-CAM's share of exact exchange falls from 100% at short range to 17% at long range, which is the inverse of the crystal's electronic permittivity, and is half way between at 0.4 Å.", "An electron that might trap itself beside it wasn't sought. Only the nearest neighbours are listed, so longer bonds may be left out.", "The remaining notes are on the crystal's structure and ground state.", "The gap in r²SCAN+rVV10 is typically 20 to 30% too narrow, by our tests.", "With spin–orbit coupling a gap in r²SCAN+rVV10 is usually too narrow, so it needn't be nearer the real one than the gap without."], "caution": "Some of these results are doubtful; see the notes after them.", "structure": {"cell": {"a": 4.588, "b": 7.908, "c": 7.498}, "sites": [["Mg", "2a", 0, 0.1665, 0], ["Cd", "2b", 0.5, 0.3332, 0.4986], ["Te", "2a", 0, 0.1639, 0.6283], ["Te", "2b", 0.5, 0.3293, 0.1211]], "relaxed_in": "r²SCAN+rVV10", "starting_structure": "a calculated one from the Alexandria database"}, "values": {"host_band_gap_eV": 2.96, "stable_charges": [0], "transition_levels": []}, "ground_state": {"method": "r²SCAN+rVV10", "program": "our DFT code", "energy_above_hull_meV_per_atom": 4, "magnetic_order": "none"}, "notes_on_the_results": {"notes": ["The defect is neutral at every Fermi level, with no level found in the gap. No positive state was found to be stable in the gap (though the crossing (+2/0) lies only 0.08 eV inside the valence band). No negative state was found to be stable in the gap.", "Counting from the valence-band top, the study from r²SCAN+rVV10's energies, in HSE06's gap of 2.4 eV, has no level in the gap.", "At a charge of 0, it has 4 Te at 2.83 Å, where Mg had 4 Te at 2.78 Å.", "Another form of this crystal is 1 meV per atom lower, so this one may be unstable to a distortion that this supercell can't hold."]}, "run_times": {"this_property": ["Our DFT code, r²SCAN DFPT permittivity and Born charges with their ground state (8 atoms, 54 k-points, 128-point k-mesh for the density and further k-points of its own for the field's response): 57 s on 16 vCPUs (AMD EPYC).", "Our DFT code, RPA@r²SCAN dielectric matrix at one q-point with its ground state (8 atoms, 2 k-points, 1,135 empty bands, 150 eV screening cutoff): 22 s on 16 vCPUs (AMD EPYC).", "Our DFT code, DD-RSH-CAM single point (8 atoms, 45 k-points): 72 s on 16 vCPUs (AMD EPYC).", "Our DFT code, DD-RSH-CAM's screened stand-in single point with band energies (8 atoms, 45 k-points, bands at 2 k-points): 88 s on 16 vCPUs (AMD EPYC).", "Our DFT code, r²SCAN single point, 2 runs (8 atoms): 8 s (45 k-points) and 16 s (144 k-points) on 4 vCPUs (AMD EPYC).", "Our DFT code, r²SCAN single point with band energies, 3 runs (8 atoms): from 9 s (45 k-points, bands at 4 k-points) to 16 s (45 k-points, bands at 48 k-points) on 4 vCPUs (AMD EPYC), summing to 37 s.", "Our DFT code, HSE06 single point with band energies (8 atoms, 45 k-points, bands at 2 k-points): 67 s on 16 vCPUs (AMD EPYC).", "Our DFT code, r²SCAN DFPT Γ-point phonons, permittivity and Born charges with their ground state (8 atoms, 54 k-points, 128-point k-mesh for the density and further k-points of its own for the field's response): 78 s on 16 vCPUs (AMD EPYC).", "pydefect, finite-size charge corrections, 20 runs: 2 to 3 s each on 4 vCPUs, summing to 41 s.", "Its runs, timed or not, include those on the perfect crystal, and the semilocal search for the defect's structures."]}}